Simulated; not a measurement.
{"formula": "BaSrOTe", "space_group": "P4/nmm", "property": "band gap", "method": {"name": "HSE06, without phonons or spin–orbit coupling, but for the values that name the coupling", "program": "dft", "known_error": "In our tests on 150 semiconductors to which it gave 1 to 4 eV, HSE06 missed the measured gap by 0.3 eV on average, and was up to about 1 eV too narrow in ionic ones."}, "notes": ["The change that spin–orbit coupling makes to the gap is from HSE06 made self-consistent with it.", "In our tests on 16 gaps under 4 eV, HSE06 with the coupling was 0.2 eV narrower than measured on average, and it can be 1 eV narrower in an ionic crystal."], "values": {"band_gap_eV": 2.45, "gap_type": "direct", "valence_top_at": "Γ", "conduction_bottom_at": "Γ", "least_direct_gap_eV": 2.45, "band_gap_with_spin_orbit_eV": 2.22, "least_direct_gap_with_spin_orbit_eV": 2.22}, "structure": {"origin_choice": 2, "cell": {"a": 4.876, "c": 9.832}, "sites": [["Ba", "2c", 0.25, 0.25, 0.3284], ["Sr", "2a", 0.75, 0.25, 0], ["O", "2c", 0.25, 0.25, 0.0764], ["Te", "2c", 0.25, 0.25, 0.706]], "relaxed_in": "r²SCAN+rVV10", "starting_structure": "a calculated one from the Open Quantum Materials Database"}, "ground_state": {"method": "r²SCAN+rVV10", "program": "dft", "energy_above_hull_meV_per_atom": 46, "band_gap_eV": 1.92, "band_gap_with_spin_orbit_eV": 1.78, "magnetic_order": "none"}, "run_times": {"this_property": ["HSE06 single point with band energies (8 atoms, 75 k-points, bands at 4 k-points): 22 s on 16 vCPUs (AMD EPYC).", "HSE06 single point (8 atoms, 16 k-points): 8 s on 16 vCPUs (AMD EPYC).", "HSE06+SOC single point (8 atoms, 16 k-points): 27 s on 16 vCPUs (AMD EPYC).", "Together these used 15 vCPU-minutes."]}}